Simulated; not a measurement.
{"series": "Monolayers with Ge on the site of a cation beside O on the site of an anion", "what_changes": "the host", "about": "These values are gathered from the members' own records, and the series may have further members that aren't given here. A pair of members is compared in the methods that have both. The methods disagree on it if two put it in opposite orders, each by more than any stated margin, and it's otherwise too close to tell if one is within that margin. Signs are counted likewise. A percentage is null where the mean size is within the margin. Agreement between methods doesn't show that they're right.", "quantities": [{"quantity": "the neutral defect's formation energy, with every element from its own phase, in eV", "methods_and_checks": ["Plane-wave DFT, of single defects or pairs in free-standing monolayers, in cells of 72 to 252 sites at Γ, with no spin–orbit coupling. Each charge's lowest shape and spin was searched for, and charged cells are corrected to a lone defect. HSE06, r²SCAN+rVV10 and rev-vdW-DF2 are relaxed on their own lattices. The screened hybrid, whose exact exchange follows the sheet's screening, is a single point on HSE06's structure. X_Y is X on a site of Y, v a vacancy, ad an adatom and i an interstitial. The levels missed their lab check, by about 15% of the gap against 12 that were measured on substrates, and ordered those no better than chance. HSE06's type of doping was right in 24 of 26 cases. No formation energy was checked against a measurement."], "members": [{"member": "Ge_B–O_N in h-BN", "note": "The defect bends or strains the whole cell, so its energies depend on the cell's size, and a substrate would change them.", "HSE06": 2.05, "r²SCAN+rVV10": 1.95, "rev-vdW-DF2": 1.73}, {"member": "Ge_In–O_Se in InSe", "HSE06": 0.96, "r²SCAN+rVV10": 0.62, "rev-vdW-DF2": -0.04}, {"member": "Ge_Sn–O_S in SnS₂", "HSE06": -0.35, "r²SCAN+rVV10": -0.5, "rev-vdW-DF2": -0.69}], "agreement": {"margin": 0.1, "all methods": {"on_each_member's_sign": {"agree": 2, "disagree": 0, "too_close_to_tell": 1}, "on_each_pair's_order": {"agree": 3, "disagree": 0}}, "r²SCAN+rVV10 against HSE06": {"on_each_member's_sign": {"agree": 3, "disagree": 0}, "on_each_pair's_order": {"agree": 3, "disagree": 0}, "mean_difference": -0.197, "mean_absolute_difference_as_percent_of_the_mean_size": 17.6, "mean_absolute_difference_in_changes_between_members_as_percent_of_their_mean_size": 10.0}, "rev-vdW-DF2 against HSE06": {"on_each_member's_sign": {"agree": 2, "disagree": 0, "too_close_to_tell": 1}, "on_each_pair's_order": {"agree": 3, "disagree": 0}, "mean_difference": -0.553, "mean_absolute_difference_as_percent_of_the_mean_size": 49.4, "mean_absolute_difference_in_changes_between_members_as_percent_of_their_mean_size": 28.3}}}, {"quantity": "the (+1/0) level, in eV above the middle of each method's own gap", "methods_and_checks": ["Plane-wave DFT, of single defects or pairs in free-standing monolayers, in cells of 72 to 252 sites at Γ, with no spin–orbit coupling. Each charge's lowest shape and spin was searched for, and charged cells are corrected to a lone defect. HSE06, r²SCAN+rVV10 and rev-vdW-DF2 are relaxed on their own lattices. The screened hybrid, whose exact exchange follows the sheet's screening, is a single point on HSE06's structure. X_Y is X on a site of Y, v a vacancy, ad an adatom and i an interstitial. The levels missed their lab check, by about 15% of the gap against 12 that were measured on substrates, and ordered those no better than chance. HSE06's type of doping was right in 24 of 26 cases. No formation energy was checked against a measurement."], "members": [{"member": "Ge_B–O_N in h-BN", "note": "HSE06's gap is 5.67 eV.", "HSE06": -2.74, "screened hybrid": -2.52, "r²SCAN+rVV10": -2.98, "rev-vdW-DF2": -2.72}, {"member": "Ge_In–O_Se in InSe", "note": "HSE06's gap is 2.27 eV.", "HSE06": 0.46, "screened hybrid": 0.46, "r²SCAN+rVV10": 0.33, "rev-vdW-DF2": 0.19}, {"member": "Ge_Sn–O_S in SnS₂", "note": "HSE06's gap is 2.52 eV. In HSE06 and the screened hybrid the perfect sheet's own level for trapped holes is deeper than this one or within 0.2 eV of it, so in this step the defect holds them little better, if at all. In HSE06 the charge +1 is never the lowest (negative U).", "HSE06": -1.2, "screened hybrid": -1.21, "r²SCAN+rVV10": -1.21, "rev-vdW-DF2": -1.04}], "agreement": {"margin": 0.1, "all methods": {"on_each_member's_sign": {"agree": 3, "disagree": 0}, "on_each_pair's_order": {"agree": 3, "disagree": 0}}, "screened hybrid against HSE06": {"on_each_member's_sign": {"agree": 3, "disagree": 0}, "on_each_pair's_order": {"agree": 3, "disagree": 0}, "mean_difference": 0.07, "mean_absolute_difference_as_percent_of_the_mean_size": 5.2, "mean_absolute_difference_in_changes_between_members_as_percent_of_their_mean_size": 7.2}, "r²SCAN+rVV10 against HSE06": {"on_each_member's_sign": {"agree": 3, "disagree": 0}, "on_each_pair's_order": {"agree": 3, "disagree": 0}, "mean_difference": -0.127, "mean_absolute_difference_as_percent_of_the_mean_size": 8.6, "mean_absolute_difference_in_changes_between_members_as_percent_of_their_mean_size": 7.2}, "rev-vdW-DF2 against HSE06": {"on_each_member's_sign": {"agree": 3, "disagree": 0}, "on_each_pair's_order": {"agree": 3, "disagree": 0}, "mean_difference": -0.03, "mean_absolute_difference_as_percent_of_the_mean_size": 10.2, "mean_absolute_difference_in_changes_between_members_as_percent_of_their_mean_size": 13.4}}}, {"quantity": "the (0/-1) level, in eV above the middle of each method's own gap", "methods_and_checks": ["Plane-wave DFT, of single defects or pairs in free-standing monolayers, in cells of 72 to 252 sites at Γ, with no spin–orbit coupling. Each charge's lowest shape and spin was searched for, and charged cells are corrected to a lone defect. HSE06, r²SCAN+rVV10 and rev-vdW-DF2 are relaxed on their own lattices. The screened hybrid, whose exact exchange follows the sheet's screening, is a single point on HSE06's structure. X_Y is X on a site of Y, v a vacancy, ad an adatom and i an interstitial. The levels missed their lab check, by about 15% of the gap against 12 that were measured on substrates, and ordered those no better than chance. HSE06's type of doping was right in 24 of 26 cases. No formation energy was checked against a measurement."], "members": [{"member": "Ge_B–O_N in h-BN", "note": "HSE06's gap is 5.67 eV.", "HSE06": 2.66, "screened hybrid": 2.87, "r²SCAN+rVV10": 2.28, "rev-vdW-DF2": 2.4}, {"member": "Ge_In–O_Se in InSe", "note": "HSE06's gap is 2.27 eV.", "HSE06": 0.75, "screened hybrid": 0.73, "r²SCAN+rVV10": 0.73, "rev-vdW-DF2": 0.77}, {"member": "Ge_Sn–O_S in SnS₂", "note": "HSE06's gap is 2.52 eV.", "HSE06": 1.48, "screened hybrid": 1.47}], "agreement": {"margin": 0.1, "all methods": {"on_each_member's_sign": {"agree": 3, "disagree": 0}, "on_each_pair's_order": {"agree": 3, "disagree": 0}}, "screened hybrid against HSE06": {"on_each_member's_sign": {"agree": 3, "disagree": 0}, "on_each_pair's_order": {"agree": 3, "disagree": 0}, "mean_difference": 0.06, "mean_absolute_difference_as_percent_of_the_mean_size": 4.9, "mean_absolute_difference_in_changes_between_members_as_percent_of_their_mean_size": 12.0}, "r²SCAN+rVV10 against HSE06": {"on_each_member's_sign": {"agree": 2, "disagree": 0}, "on_each_pair's_order": {"agree": 1, "disagree": 0}, "mean_difference": -0.2, "mean_absolute_difference_as_percent_of_the_mean_size": 11.7, "mean_absolute_difference_in_changes_between_members_as_percent_of_their_mean_size": 18.8}, "rev-vdW-DF2 against HSE06": {"on_each_member's_sign": {"agree": 2, "disagree": 0}, "on_each_pair's_order": {"agree": 1, "disagree": 0}, "mean_difference": -0.12, "mean_absolute_difference_as_percent_of_the_mean_size": 8.2, "mean_absolute_difference_in_changes_between_members_as_percent_of_their_mean_size": 14.7}}}]}